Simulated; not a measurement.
{"formula": "Na2Se", "space_group": "Fm-3m", "property": "the gap in a hybrid whose share of exact exchange follows the crystal's screening", "method": {"name": "a dielectric-dependent hybrid, starting from the crystal as relaxed in r²SCAN+rVV10", "program": "dft", "run_in": "DD-r²SCANH with spin–orbit coupling", "in_general": "DD-r²SCANH is r²SCAN with a share 1/ε∞ of exact exchange at every range. Elements beyond Ni bring spin–orbit coupling, except beside some lanthanides. Zero-point motion, narrowing wide gaps by up to 1 eV, is omitted. Allowing for both, over 39 solids (Riemelmoser et al., 2026, Nat. Commun. 17, 8323) its mean error was 0.1 eV for gaps under 4.5 eV and 0.4 above. HSE06 rivals it only below 2 eV. The DFT code gives the permittivity and the levels, and our own scripts find the band edges among them.", "caveats": ["This hybrid has no fitted number, but its authors chose r²SCAN as its base by agreement with measured band gaps, and this crystal may have been among those compared."]}, "notes": ["That share is the inverse of the electronic permittivity, which by perturbation theory in r²SCAN is 3.52."], "values": {"band_gap_by_DD-r²SCANH_in_eV": 4.07, "excess_of_the_least_direct_gap_over_the_band_gap_by_DD-r²SCANH_in_eV": 0, "electronic_permittivity_by_r²SCAN": 3.52}, "structure": {"cell": {"a": 6.751}, "sites": [["Na", "8c", 0.25, 0.25, 0.25], ["Se", "4a", 0, 0, 0]], "relaxed_in": "r²SCAN+rVV10", "starting_structure": "a measured one from the Crystallography Open Database"}, "notes_on_the_results": {"notes": ["The DFT code calculated the crystal as relaxed in r²SCAN+rVV10, with no atom moved, in the dielectric-dependent hybrid DD-r²SCANH, which here is r²SCAN with 28.4% exact exchange at every range.", "Band gap in DD-r²SCANH, with spin–orbit coupling: 4.07 eV, direct, at Γ. Without the coupling the band gap is 4.20 eV."]}, "run_times": {"this_calculation": ["r²SCAN DFPT permittivity and Born charges with their ground state (3 atoms, 6×6×6 k-mesh, 6×6×6 k-mesh for the field's response in a reduced basis): 29 s on 4 vCPUs (Intel Xeon).", "r²SCAN-based global hybrid single point with band energies (3 atoms, 5×5×5 k-mesh, bands at 2 k-points): 4 s on 16 vCPUs (AMD EPYC).", "r²SCAN+SOC single point with band energies (3 atoms, 4×4×4 k-mesh, with a search for the band edges over many further k-points): 12 s on 4 vCPUs (Intel Xeon).", "r²SCAN-based global hybrid+SOC single point (3 atoms, 5×5×5 k-mesh): 16 s on 16 vCPUs (Intel Xeon).", "Together these used 8.1 vCPU-minutes."]}}